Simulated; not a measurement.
{"formula": "CaAuGaAl2", "space_group": "I4mm", "property": "optical response and colour of a metal", "method": {"name": "r²SCAN", "program": "dft", "known_error": "In our tests on 21 metals, its reflectance near 633 nm missed the measured one by 4 percentage points in the median, but by 19 to 28 in copper, TiN and AuAl₂, and in an earlier test by 38 in VN."}, "notes": ["The spectrum is that of independent particles, without local fields or spin–orbit coupling. The free electrons' damping isn't calculated, but taken as 0.1 eV. The transitions between bands are smeared by 0.1 eV, and their lifetimes, which would smooth peaks and dips, are left out.", "A reflectance is a flat surface's at normal incidence, and the colour is that of its mirror reflection in daylight. They and ε are means over polarisations. The film is free-standing and has that mean ε, and the sunlight is AM1.5G. The sphere is far smaller than the wavelength, and a value for a range is a mean over photon energy. The dip is the lowest clear local minimum from 390 to 750 nm, and its place is only rough.", "r²SCAN puts the filled d bands of Au too high, so any transitions from them begin too low, in a true metal by some tenths of an eV.", "The lowest plasmon is taken as the first energy at which ε₁ rises through zero with an ε₂ under 2, or under 5 if that zero is sharp. The strongest peak of energy loss can lie far higher. Over 8 eV ε₁ often grazes zero, so the plasmon can be many eV wide, and another zero could have counted. Its energy hasn't been tested against measurement."], "values": {"unscreened_plasma_energy_of_free_electrons_eV": 5.4, "least_unscreened_plasma_energy_over_polarisations_eV": 5.32, "polarisation_of_plasmon_and_onset": "none, as they are those of the mean ε", "lowest_plasmon_eV": 13.19, "interband_onset_eV": null, "reflectance_percent": {"450 nm": 60, "550 nm": 59, "633 nm": 53, "650 nm": 51}, "permittivity_at_633_nm": {"ε1": 12, "ε2": 26}, "dip_in_reflectance": {"wavelength_nm": 720, "reflectance_percent": 47}, "interband_ε2": {"0.5 eV": 23, "0.75 eV": 14, "1 eV": 11, "1.25 eV": 16, "1.5 eV": 18, "2 eV": 27, "3 eV": 15, "5 eV": 5.2}, "colour_CIELAB": {"L*": 81, "a*": -4, "b*": -1, "C*": 4}, "sunlight_absorbed_by_an_opaque_piece_percent": 42, "daylight_through_a_10_nm_film_percent": 15, "width_of_hyperbolic_range_eV": 0.0, "absorption_of_a_small_sphere_in_water_um2_per_um3": {"400 to 700 nm": 12, "700 to 1350 nm": 7.0}, "mean_interband_ε2_from_800_to_2500_nm": 15}, "structure": {"cell": {"a": 4.137, "c": 11.502}, "sites": [["Ca", "2a", 0, 0, 0], ["Au", "2a", 0, 0, 0.3827], ["Ga", "2a", 0, 0, 0.6063], ["Al", "4b", 0, 0.5, 0.2468]], "relaxed_in": "r²SCAN", "starting_structure": "a calculated one from the Open Quantum Materials Database"}, "ground_state": {"method": "r²SCAN", "program": "dft", "energy_above_hull_meV_per_atom": 0, "magnetic_order": "none"}, "notes_on_the_results": {"notes": ["The free electrons' plasma energy is 5.40 eV (5.4 across c and 5.3 along c). The mean ε₁ first rises through zero at 1.15 eV, but with an ε₂ of 16 that is too damped to count as a plasmon. The lowest zero that is sharp, or has little loss, is the plasmon at 13.19 eV.", "Up to 8 eV, the mean ε₂ of the transitions between bands has a local peak of 30 at 2.2 eV. It is already over 1 at 0.3 eV, the lowest energy that is looked at, so no onset is given. A clear window, in which it stays under 1 just above the plasmon, is looked for only where the plasmon lies under 5 eV.", "Between 0.5 and 5 eV, a small sphere of it in water absorbs with its most prominent peak at 1.08 eV, where its cross-section for each volume is 7.8 μm² per μm³ and ε is −5.1 + 14i for the polarisation that absorbs most. By 5 eV that cross-section has risen further, to 90. The sphere's plasmon needs ε₁ near −3.5 and a small ε₂.", "From 2.20 eV to 2.33 eV, ε₁ is negative for one polarisation and positive for another, and that is the widest of several such stretches. But to count as hyperbolic it has to be larger in size than ε₂ in both, and no such range is 0.05 eV wide. Within that stretch it comes nearest at 2.27 eV, where ε is −1.9 + 28i across c and 2.3 + 29i along c."]}, "run_times": {"this_property": ["r²SCAN single point with independent-particle optics (5 atoms, 800 k-points, 400-point k-mesh for the optics, 59 bands, k·p interpolation between the k-points): 43 s on 4 vCPUs (AMD EPYC)."]}}